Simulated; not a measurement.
{"formula": "Ba2CaSeO6", "space_group": "Fm-3m", "property": "refractive index and optical absorption", "method": {"name": "r²SCAN by independent particles, moved to HSE06's gap, without excitons, local fields, phonons or spin–orbit coupling", "program": "dft", "known_error": "In our tests on 54 crystals with direct gaps over 1.2 eV, it missed the refractive index measured below the gap by 3% on average, while Abbe numbers were about a quarter too high, and absorption near the edge was often only half the measured."}, "notes": ["The remaining notes are on the crystal's structure and ground state.", "The gap in r²SCAN is typically 20 to 30% too narrow, by our tests."], "structure": {"cell": {"a": 8.203}, "sites": [["Ba", "8c", 0.25, 0.25, 0.25], ["Ca", "4a", 0, 0, 0], ["Se", "4b", 0.5, 0.5, 0.5], ["O", "24e", 0.2785, 0, 0]], "relaxed_in": "r²SCAN", "starting_structure": "a calculated one from the Materials Project"}, "values": {"refractive_index_at_long_wavelengths": 1.92, "electronic_permittivity": 3.69, "refractive_index_at_589_nm": 1.95, "abbe_number": 47, "onset_of_direct_absorption_at_1_per_μm_eV": 4.94, "onset_above_band_gap_eV": 0.68, "onset_of_direct_absorption_at_10_per_μm_eV": 5.64, "direct_absorption_at_589_nm_per_μm": 0, "efficiency_of_an_ideal_solar_cell_0.5_μm_thick_by_direct_absorption_percent": 0.0}, "ground_state": {"method": "r²SCAN", "program": "dft", "energy_above_hull_meV_per_atom": 0, "magnetic_order": "none"}, "notes_on_the_results": {"notes": ["Every transition is moved up by 1.19 eV, which makes the least direct gap 4.26 eV, as in HSE06. That is also its band gap.", "The transition across r²SCAN's least direct gap, at Γ, is forbidden or nearly so: its Kane energy 2|p|²/m is under 0.01 eV. The first transition at that point whose mean Kane energy is 1 eV or more lies 0.68 eV higher.", "Direct absorption that is under 1 per μm, but can still matter in a thick piece, begins at the least direct gap of 4.26 eV.", "Up to 11 eV, the mean ε₂, smoothed, has peaks of 1.5 at 6.2 eV, 5.7 at 9.2 eV and 8.2 at 10.8 eV.", "The onsets share the error of HSE06's gap. In our tests on crystals other than halides to which it gave 4 to 6 eV, HSE06 missed 14 measured band gaps by 0.4 eV on average, nearly always too narrow, and 28 edges of absorption by as much, either way."]}, "run_times": {"this_property": ["HSE06 single point with band energies (10 atoms, 4×4×4 k-mesh, bands at 1 k-point): 10 s on 16 vCPUs (AMD EPYC).", "r²SCAN single point with independent-particle optics, 2 runs (10 atoms, 5×5×5 k-mesh): 4 s (1 k-point for the optics, 32 empty bands) and 84 s (46 empty bands) on 4 vCPUs (AMD EPYC).", "Together these used 8.5 vCPU-minutes."]}}